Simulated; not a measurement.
{"formula": "Bi7Nb3O18", "space_group": "P1", "property": "point defect", "of": {"defect": "interstitial Nb"}, "method": {"name": "DD-RSH-CAM supercell at one k-point, with the atoms held where r²SCAN left them after a search in PBEsol, and corrected for its size", "program": "VASP 6.6.1, with our DFT code for the band gap and the permittivities, and pydefect 0.10.1 for the correction", "known_error": "This sort of defect wasn't checked systematically, but donors' levels deeper than 0.1 eV were 0.4 eV from measured ones on average, and anion vacancies' 0.2 eV."}, "notes": ["Charges from +5 to +1 were calculated, in a supercell of 112 atoms whose images lie 10.1 Å apart. There, at one mean-value k-point, away from Γ, VASP relaxed 13 defect structures with PBEsol, and then, with r²SCAN, the best at each charge that the defect held. A relaxation stops, often at its first step in the second functional, once it is predicted to gain under 4 meV more in the first or 8 meV in the second, and that gain is counted. One that runs out of steps may have up to 50 meV left. The size correction (after Kumagai and Oba) uses a static permittivity of 44 to 188 by axis.", "Only its likeliest places were calculated, so a lower one may have been missed. Only the nearest neighbours are listed, so longer bonds may be left out."], "caution": "Some of these results are doubtful; see the notes after them.", "values": {"host_band_gap_eV": 3.84, "stable_charges": null, "transition_levels": [{"charges": "+5/+1", "above_valence_band_eV": 3.33, "below_conduction_band_eV": 0.51}, {"charges": "+1/0", "above_valence_band_eV": null, "below_conduction_band_eV": null}]}, "structure": {"cell": {"a": 6.668, "b": 7.623, "c": 16.656, "alpha": 103.24, "beta": 94.14, "gamma": 89.88}, "sites": [["Bi", "1a", 0, 0, 0], ["Bi", "1a", 0.0015, 0.4763, 0.9748], ["Bi", "1a", 0.1232, 0.5371, 0.6171], ["Bi", "1a", 0.1406, 0.034, 0.585], ["Bi", "1a", 0.2925, 0.9032, 0.7952], ["Bi", "1a", 0.3558, 0.3866, 0.7932], ["Bi", "1a", 0.4653, 0.7543, 0.0148], ["Bi", "1a", 0.4717, 0.2506, 0.0156], ["Bi", "1a", 0.6207, 0.8027, 0.6151], ["Bi", "1a", 0.6341, 0.2884, 0.5858], ["Bi", "1a", 0.6558, 0.0942, 0.1995], ["Bi", "1a", 0.7116, 0.5876, 0.1878], ["Bi", "1a", 0.9094, 0.7052, 0.4107], ["Bi", "1a", 0.9807, 0.2176, 0.4032], ["Nb", "1a", 0.1827, 0.8373, 0.1869], ["Nb", "1a", 0.1871, 0.3336, 0.1899], ["Nb", "1a", 0.4289, 0.4612, 0.4153], ["Nb", "1a", 0.4283, 0.9552, 0.409], ["Nb", "1a", 0.828, 0.6408, 0.7931], ["Nb", "1a", 0.832, 0.1337, 0.7889], ["O", "1a", 0.1171, 0.5028, 0.4337], ["O", "1a", 0.1224, 0.9274, 0.4429], ["O", "1a", 0.1278, 0.5774, 0.7581], ["O", "1a", 0.1327, 0.1736, 0.7752], ["O", "1a", 0.1322, 0.5953, 0.1989], ["O", "1a", 0.1592, 0.312, 0.0578], ["O", "1a", 0.1628, 0.7367, 0.0595], ["O", "1a", 0.2405, 0.0745, 0.1568], ["O", "1a", 0.2865, 0.8257, 0.6622], ["O", "1a", 0.3016, 0.9282, 0.2965], ["O", "1a", 0.3054, 0.9779, 0.9635], ["O", "1a", 0.3088, 0.3613, 0.2959], ["O", "1a", 0.3125, 0.4678, 0.9316], ["O", "1a", 0.3326, 0.3179, 0.644], ["O", "1a", 0.3511, 0.217, 0.4355], ["O", "1a", 0.4593, 0.9723, 0.5348], ["O", "1a", 0.4656, 0.6941, 0.39], ["O", "1a", 0.4696, 0.562, 0.5333], ["O", "1a", 0.4891, 0.3628, 0.1545], ["O", "1a", 0.4911, 0.7858, 0.1557], ["O", "1a", 0.5519, 0.0939, 0.8005], ["O", "1a", 0.5569, 0.6995, 0.7945], ["O", "1a", 0.6403, 0.0342, 0.0708], ["O", "1a", 0.6926, 1.0045, 0.3986], ["O", "1a", 0.6964, 0.3936, 0.3994], ["O", "1a", 0.7347, 0.5231, 0.0625], ["O", "1a", 0.7759, 0.1363, 0.6702], ["O", "1a", 0.7879, 0.5348, 0.6638], ["O", "1a", 0.8018, 0.4079, 0.8187], ["O", "1a", 0.8816, 0.7772, 0.5374], ["O", "1a", 0.8963, 0.8797, 0.7609], ["O", "1a", 0.9068, 0.1592, 0.9102], ["O", "1a", 0.9094, 0.8968, 0.1963], ["O", "1a", 0.9101, 0.2941, 0.2004], ["O", "1a", 0.9254, 0.7499, 0.9043], ["O", "1a", 0.9693, 0.2602, 0.5312]], "relaxed_in": "r²SCAN", "starting_structure": "a guess, made by putting other elements into another crystal's structure, and relaxing or resizing it with learned potentials"}, "ground_state": {"method": "r²SCAN", "program": "our DFT code", "energy_above_hull_meV_per_atom": 1, "magnetic_order": "none"}, "notes_on_the_results": {"notes": ["VASP then ran DD-RSH-CAM on six of the defect's structures and on the perfect cell, with the atoms held. Those are the states that were stable in r²SCAN or might become so, and the hybrid hasn't tested any other charge. The valence-band top is the perfect cell's highest level, moved by r²SCAN's step from its k-point to the true top, and the gap of 3.8 eV is DD-RSH-CAM's by our DFT code. These values leave out spin–orbit coupling, which hardly changes the ground state's gap. DD-RSH-CAM's share of exact exchange falls from 100% at short range to 17% at long range, which is the inverse of the crystal's electronic permittivity, and is half way between at 0.4 Å. Where a band edge is made of d levels whose shell isn't full, DD-RSH-CAM's gap can be far too wide: by 1 to 3 eV in the monoxides from MnO to NiO (Liu et al., 2020, J. Phys.: Condens. Matter 32, 015502). In our tests it is 0.7 eV too wide in TiO₂, whose shell is empty, and in LiCoO₂, whose cobalt has no moment, it is 6.5 eV where HSE06 gives 4.2.", "The study in r²SCAN has these doubts. No charge more negative than +1 was calculated. The defect may rearrange again to take more carriers, so which of those are stable isn't known. The hybrid ran only on its structures, so a level beside a charge of 0 isn't settled here either.", "As the Fermi level rises through the gap, the defect's charge seems to go from +5 to +1, then 0. (+5/+1) lies 3.33 eV above the valence-band top and 0.51 eV below the conduction-band bottom. It takes more than one electron at once (negative U), and there the charge +4 lies 0.09 eV higher, +3 lies 0.24 eV higher and +2 lies 0.37 eV higher. (+1/0) isn't settled: at a charge of 0, its electron might trap itself in so polar a crystal, and no distortion that would trap it was calculated. It isn't known whether the defect can turn negative.", "Counting from the valence-band top, the study from r²SCAN's energies, in HSE06's gap of 3.3 eV, has (+5/+1) at 2.88 eV; (+1/0) not settled. That puts (+5/+1) 0.38 eV below HSE06's conduction-band bottom. Not all of that study's levels are settled.", "At a charge of +1, it has 6 O at 2.06 to 2.29 Å, and one O atom has moved 0.9 Å towards it. At a charge of +5, it has 5 O at 1.89 to 2.05 Å, and 4 O atoms have moved 0.6 to 0.8 Å off their sites.", "At a charge of +5, DD-RSH-CAM leaves a force of 1.3 eV/Å, net of any in the perfect cell, on an atom, so that state might gain up to some tenths of an eV by relaxing.", "Where Nb has a partly filled d or f shell, its levels are less sure, since its structures and spins are r²SCAN's, and a hybrid too can misplace such a shell. At a charge of +5 the correction for the cell's size is 0.6 eV. It takes the charge as a point, and hasn't been tested here at so high a charge, so what rests on that state is less sure than usual.", "The remaining notes are on the crystal's structure and ground state.", "Without spin–orbit coupling, a wide gap in r²SCAN of an oxide of Bi is typically within about 10% of the measured edge of absorption."]}, "run_times": {"this_property": ["Our DFT code, r²SCAN DFPT permittivity and Born charges with their ground state (56 atoms, 24 k-points, further k-points of its own for the field's response): 3.7 min on 16 vCPUs (AMD EPYC).", "Our DFT code, RPA@r²SCAN dielectric matrix at one q-point with its ground state (56 atoms, 2 k-points, 3,428 empty bands, 100 eV screening cutoff): 7.5 min on 16 vCPUs (AMD EPYC).", "Our DFT code, DD-RSH-CAM single point (56 atoms, 12 k-points): 19 min on 32 vCPUs (AMD EPYC).", "Our DFT code, DD-RSH-CAM's screened stand-in single point with band energies (56 atoms, 12 k-points, bands at 2 k-points): 13 min on 32 vCPUs (AMD EPYC).", "Our DFT code, r²SCAN single point (56 atoms, 12 k-points): 19 s on 16 vCPUs (AMD EPYC).", "Our DFT code, HSE06 single point with band energies (56 atoms, 12 k-points, bands at 2 k-points): 11 min on 32 vCPUs (AMD EPYC).", "Our DFT code, r²SCAN single point with band energies (56 atoms, 32 k-points, bands at 4 k-points): 67 s on 16 vCPUs (Intel Xeon).", "Our DFT code, r²SCAN DFPT Γ-point phonons, permittivity and Born charges with their ground state (56 atoms, 24 k-points, further k-points of its own for the field's response): 92 min on 16 vCPUs (AMD EPYC).", "pydefect, finite-size charge corrections, 30 runs: 2 to 7 s each on 4 vCPUs, summing to 87 s.", "Its runs, timed or not, include those on the perfect crystal, and the semilocal search for the defect's structures."]}}